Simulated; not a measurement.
{"formula": "Rb4Ce3NpTe8", "space_group": "R-3m", "property": "magnetic ground state among collinear orders", "method": {"name": "r²SCAN+rVV10", "program": "dft", "known_error": "On compounds of Ce, Yb and the actinides in our tests, it told rightly whether a magnet has a net moment or is an antiferromagnet in 29 of 41, and gave moments to 30 of 43 that have no magnetic order."}, "notes": ["The moments are spins alone, and a site's is that within a sphere whose radius is about 0.4 of its atom's shortest bond.", "A label such as Te2 counts that element's sites, in the structure's order.", "The values with spin–orbit coupling rest on a further run, with no atom moved and the spins started along c. All the others leave it out. A small change in Ce's spin doesn't show that the coupling matters little.", "r²SCAN leaves the 4f electron of trivalent Ce at the Fermi level, which can make an insulator a metal. A partly filled 4f shell has several states in r²SCAN, and a calculation can end in one that is up to 0.1 eV per atom above the lowest.", "A partly filled 5f shell has several states in r²SCAN, and a calculation can end in one that is up to 0.1 eV per atom above the lowest, with another gap and another ranking of the magnetic orders.", "The moments on neptunium are the spins alone, without the orbital moment, which opposes the spin and is usually as large or larger. The real moments on neptunium, and their order, may be quite different, or they may vanish.", "The moment on Ce is the spin alone, without the orbital moment, which opposes the spin and is usually larger."], "caution": "Some of these results are doubtful; see the notes after them.", "values": {"magnetic_order": "ferromagnetic", "kind_of_order_is_decided_in_this_method": false, "net_moment_μB_per_formula_unit": 7.0, "magnetisation_T": 0.13, "site_moments_μB": {"Ce": 1.05, "Np": 3.83, "Te2": -0.03}, "with_spin_orbit": {"sizes_of_spin_moments_μB": {"Ce": 1.04, "Np": 3.69}, "net_spin_moment_μB_per_formula_unit": 6.86}, "without_it_on_the_same_k_points": {"sizes_of_spin_moments_μB": {"Ce": 1.05, "Np": 3.83}, "net_spin_moment_μB_per_formula_unit": 7.0}, "list_of_orders": [{"order": "spins opposed in 2/3 of the Ce–Ce pairs at 4.66 Å, 2/3 at 8.83 Å and 1/3 of the Ce–Np pairs at 4.66 Å", "energy_meV_per_magnetic_atom": -129}, {"order": "spins opposed in none of the Ce–Ce pairs at 4.66 Å, all at 8.83 Å and none of the Ce–Np pairs at 4.66 Å", "energy_meV_per_magnetic_atom": -128}, {"order": "spins opposed in none of the Ce–Ce pairs at 4.66 Å, all at 8.83 Å and all of the Ce–Np pairs at 4.66 Å", "energy_meV_per_magnetic_atom": -124}, {"order": "parallel spins", "energy_meV_per_magnetic_atom": 0}, {"order": "Ce opposed to Np (spins opposed in none of the Ce–Ce pairs at 4.66 Å, none at 8.83 Å and all of the Ce–Np pairs at 4.66 Å)", "energy_meV_per_magnetic_atom": 4.7}]}, "structure": {"cell": {"a": 9.32, "c": 25.205}, "sites": [["Rb", "3a", 0, 0, 0], ["Rb", "9e", 0.5, 0, 0], ["Ce", "9d", 0.5, 0, 0.5], ["Np", "3b", 0, 0, 0.5], ["Te", "6c", 0, 0, 0.2362], ["Te", "18h", 0.1654, 0.8346, 0.569]], "relaxed_in": "r²SCAN+rVV10", "starting_structure": "a calculated one from the Alexandria database"}, "ground_state": {"method": "r²SCAN+rVV10", "program": "dft", "energy_above_hull_meV_per_atom": 0}, "notes_on_the_results": {"notes": ["By their coarse meshes of k-points, the list's energies can be several meV off.", "The magnetic order is undecided, since the runs disagree on how the lowest states rank. One of them has a net moment of 3.0 μB per formula unit, and the values are for another.", "This is the lowest state found from ten collinear starts. The list's distances and energies, per Ce or Np atom, are from rougher runs with fewer k-points, on the structure relaxed from parallel spins. With the full k-points, and relaxed only where that promised a gain, the best other state (spins opposed in none of the Ce–Ce pairs at 4.66 Å, all at 8.83 Å and none of Ce–Np at 4.66 Å) lies 129 meV per Ce or Np atom higher. The list leaves out further states, from −78 up. In the list, the states at 0 and +4.7 are metals.", "The rougher runs and the final ones disagree by far more than their k-points explain, so they probably reached different fillings of the orbitals. So the differences from parallel spins in the list aren't couplings of the spins, and the order is in doubt.", "Beside the open 4f shell of trivalent Ce, the gap in r²SCAN+rVV10 usually opens at the 4f levels, and one of this size was typically a third of HSE06's in our tests."]}}